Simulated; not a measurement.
{"formula": "GeSi7", "space_group": "P-43m", "property": "point defect", "of": {"defect": "Si vacancy", "site": ["Si", "3c", 0, 0.5, 0.5]}, "method": {"name": "DD-RSH-CAM supercell at one k-point, with the atoms held where r²SCAN left them after a search in PBEsol, and corrected for its size", "program": "VASP 6.6.1, with our DFT code for the band gap and the permittivities, and pydefect 0.10.1 for the correction", "known_error": "This sort of defect wasn't checked systematically, but donors' levels deeper than 0.1 eV were 0.4 eV from measured ones on average, and anion vacancies' 0.2 eV."}, "notes": ["VASP then ran DD-RSH-CAM on four of the defect's structures and on the perfect cell, with the atoms held. Those are the states that were stable in r²SCAN or might become so, and the hybrid hasn't tested any other charge. The valence-band top is the perfect cell's highest level, moved by r²SCAN's step from its k-point to the true top, and the gap of 0.9 eV is DD-RSH-CAM's by our DFT code. DD-RSH-CAM's share of exact exchange falls from 100% at short range to 8% at long range, which is the inverse of the crystal's electronic permittivity, and is half way between at 0.4 Å."], "caution": "Some of these results are doubtful; see the notes after them.", "values": {"host_band_gap_eV": 0.93, "stable_charges": [0], "further_charges_may_be_stable": true, "transition_levels": []}, "structure": {"cell": {"a": 5.469}, "sites": [["Ge", "1a", 0, 0, 0], ["Si", "3c", 0, 0.5, 0.5], ["Si", "4e", 0.2525, 0.2525, 0.2525]], "relaxed_in": "r²SCAN", "starting_structure": "a calculated one from the Materials Project"}, "ground_state": {"method": "r²SCAN", "program": "our DFT code", "energy_above_hull_meV_per_atom": 4, "magnetic_order": "none"}, "notes_on_the_results": {"notes": ["Charges from +2 to −4 were calculated, in a supercell of 48 atoms whose images lie 9.5 Å apart. There, at one mean-value k-point, away from Γ, VASP relaxed 23 defect structures with PBEsol, and then, with r²SCAN, the best at each charge that the defect held. A relaxation stops, often at its first step in the second functional, once it is predicted to gain under 4 meV more in the first or 8 meV in the second, and that gain is counted. One that runs out of steps may have up to 50 meV left. The size correction (after Kumagai and Oba) uses a static permittivity of 12.0. Of two sites it is on the one that is lowest at a charge of 0, by 0.08 eV in PBEsol. Its other charges were started only there, and on another site its levels may differ.", "The defect seems to be neutral at every Fermi level, with no level found in the gap. No positive state was found to be stable in the gap (though the crossing (+1/0) lies only 0.10 eV inside the valence band). No negative state was found to be stable in the gap (though the crossing (0/−2) lies only 0.01 eV inside the conduction band).", "Counting from the valence-band top, the study from r²SCAN's energies, in HSE06's gap of 1.0 eV, has no level in the gap.", "At a charge of 0, its 4 nearest Si (at first 2.36 Å away) move about 0.25 Å inwards.", "The study in r²SCAN has these doubts, which the hybrid hasn't tested. A separate search, for the crystal's doping limits, found this defect lower, with a formation energy at the valence-band top of 4.71 eV at a charge of −1, though perhaps on another site. So a stable charge or a level may be missing or wrong here.", "The remaining notes are on the crystal's structure and ground state.", "At its size, the gap in r²SCAN is typically 20 to 40% too narrow, by our tests, and can be under half the real one."]}, "run_times": {"this_property": ["Our DFT code, r²SCAN DFPT permittivity and Born charges with their ground state (8 atoms, 256 k-points, further k-points of its own for the field's response): 35 s on 16 vCPUs (Intel Xeon).", "Our DFT code, RPA@r²SCAN dielectric matrix at one q-point with its ground state (8 atoms, 4 k-points, 682 empty bands, 150 eV screening cutoff): 8 s on 16 vCPUs (AMD EPYC).", "Our DFT code, DD-RSH-CAM single point (8 atoms, 5×5×5 k-mesh): 15 s on 16 vCPUs (AMD EPYC).", "Our DFT code, DD-RSH-CAM's screened stand-in single point with band energies (8 atoms, 5×5×5 k-mesh, bands at 1 k-point): 24 s on 16 vCPUs (AMD EPYC).", "Our DFT code, r²SCAN single point (8 atoms, 54 k-points): 7 s on 4 vCPUs (Intel Xeon Platinum 8259CL).", "Our DFT code, HSE06 single point with band energies (8 atoms, 5×5×5 k-mesh, bands at 1 k-point): 12 s on 16 vCPUs (AMD EPYC).", "Our DFT code, r²SCAN single point with band energies (8 atoms, 108 k-points, bands at 4 k-points): 5 s on 4 vCPUs (AMD EPYC).", "Our DFT code, r²SCAN DFPT Γ-point phonons, permittivity and Born charges with their ground state (8 atoms, 256 k-points, further k-points of its own for the field's response): 77 s on 4 vCPUs (Intel Xeon 6975P-C).", "pydefect, finite-size charge corrections, 28 runs: 2 to 3 s each on 4 vCPUs, summing to 60 s.", "Its runs, timed or not, include those on the perfect crystal, and the semilocal search for the defect's structures."]}}